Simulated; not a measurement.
{"formula": "KHgPaCl6", "space_group": "P-31c", "property": "orbital make-up of the electronic states", "method": {"name": "r²SCAN+rVV10, with Löwdin's projections of the states", "program": "our DFT code", "known_error": "In our tests on 61 crystals, our DFT code and VASP agreed within 0.05 eV on a centre and 1 point on a share nine times in ten, but another choice of orbitals often changes a share by 10 to 60% of itself, and typically moves a centre by 0.1 eV, or by 0.3 for an early metal's d and 0.7 for a metal's p."}, "notes": ["Our DFT code projects the states on free atoms' orbitals, made orthogonal by Löwdin's method, and our own script averages over energy, so counts and shares are approximate.", "A shell's centre is the mean energy of the middle 80% of its filled states, over all its element's atoms, and its marks are the means around their 10% and 90% points. Its count includes its share of the bonds, so a formally empty shell has one too.", "Energies are from the valence-band top, and states are counted down to −12 eV, or −17 for K 3p, Hg 5d, Pa 6d and Cl 3p. A shell may have gaps between its marks, so its centre is a mean and needn't be a level. Weight in a distant band can pull a mark far out, and the centre too.", "In reality the 5f states of Pa are much changed by spin–orbit coupling and by correlation, which are left out, so their figures are only a rough guide.", "The shares of the highest filled and the lowest empty state are means over any states that are degenerate with them. Those within 0.3 eV can differ, since a flatter band nearby can outweigh that state.", "The d shell of Pa is wide enough to take in part of the neighbours' states, so its weight in the filled states can be too high.", "These states are calculated without spin–orbit coupling, which would split Hg 5d.", "The remaining notes are on the crystal's structure and ground state.", "Few compounds of Pa have been made, so a missing competing phase is likelier than usual.", "Where empty 5f levels set the gap, that in r²SCAN+rVV10 can be far narrower than a hybrid functional's, and we haven't tested it against measurement.", "With spin–orbit coupling a gap in r²SCAN+rVV10 is usually too narrow, so it needn't be nearer the real one than the gap without."], "caution": "Some of these results are doubtful; see the notes after them.", "values": {"filled_shells": {"K 3p": {"electrons_per_atom": 6.0, "centre_eV": -13.35, "lower_mark_eV": -13.4, "upper_mark_eV": -13.3}, "Hg 5d": {"electrons_per_atom": 10.0, "centre_eV": -4.11, "lower_mark_eV": -4.4, "upper_mark_eV": -3.7}, "Pa 6d": {"electrons_per_atom": 2.5, "centre_eV": null, "lower_mark_eV": null, "upper_mark_eV": -3.6}, "Pa 5f": {"electrons_per_atom": 1.6, "centre_eV": -3.0, "lower_mark_eV": -3.4, "upper_mark_eV": -1.8}, "Cl 3p": {"electrons_per_atom": 5.3, "centre_eV": -3.24, "lower_mark_eV": -4.4, "upper_mark_eV": -2.4}}, "shares_within_0.3_eV_of_the_valence_band_top_percent": {"Cl 3p": 10, "Pa 5f": 6, "Pa 6d": 2, "the rest": 82}, "shares_within_0.3_eV_of_the_conduction_band_bottom_percent": {"Pa 5f": 95, "Cl 3p": 4, "the rest": 1}, "shares_of_the_highest_filled_state_percent": {"Cl 3p": 16, "Pa 5f": 9, "the rest": 75}, "shares_of_the_lowest_empty_state_percent": {"Pa 5f": 99}}, "structure": {"cell": {"a": 7.88, "c": 11.934}, "sites": [["K", "2c", "1/3", "2/3", 0.25], ["Hg", "2b", 0, 0, 0], ["Pa", "2d", "2/3", "1/3", 0.25], ["Cl", "12i", 0.0591, 0.4098, 0.6271]], "relaxed_in": "r²SCAN+rVV10", "starting_structure": "a calculated one from the Alexandria database"}, "ground_state": {"method": "r²SCAN+rVV10", "program": "our DFT code", "energy_above_hull_meV_per_atom": 83, "magnetic_order": "none"}, "notes_on_the_results": {"notes": ["Part of Pa 6d lies far down, among the s bands, which pull its lower mark down to −15.6 eV, and can pull its centre too, which comes out at −6.32 eV, so neither is given as a value.", "The highest energy at which K 3p holds most of the states is −13.31 eV, and the next band begins 8.65 eV above that.", "The rest of the states lies in shells that aren't named, such as most elements' outer s, or in no orbital, as between the atoms. At the valence-band top it is so large that the named shells are a poor description. Most metals' empty p shells aren't projected on, so their neighbours' counts and shares take in part of that weight.", "The remaining notes are on the crystal's structure and ground state.", "The crystal's relaxation moved far from the starting structure.", "The crystal's strongest bonds, judged by their lengths, formed layers before its relaxation, and now form a three-dimensional network."]}, "run_times": {"this_property": ["Our DFT code, r²SCAN+rVV10 single point with density of states (18 atoms, 75 k-points, 320-point k-mesh for the density of states): 35 s on 16 vCPUs (Intel Xeon)."]}}